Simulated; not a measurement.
{"formula": "Sr3CuAg2", "space_group": "Pnma", "property": "relaxed structure and formation energy", "method": {"name": "r²SCAN", "program": "dft", "known_error": "On alloys and other crystals with few anions or none in our tests, it missed measured formation enthalpies by 0.05 eV per atom and volumes by 1.5% on average. Its competing phases and elements may have used any of our builds. Put on one zero, their energies agreed within 0.13 meV per atom in nine of ten, but about one magnetic run in fifty ended in another state."}, "notes": ["A learned potential took the relaxation's first steps, and DFT finished it. No distortion of lower symmetry was looked for, except any that an order of spins or orbitals brings, so the crystal may be unstable against one.", "The hull is built from a list of measured and predicted phases of these elements, in the same method. Most of those were relaxed by a learned potential and then loosely by DFT, which in a few left the potential's cell as it was.", "In our tests the cohesive energies of 22 transition metals missed by 0.4 eV per atom on average, and a compound carries its elements' errors in proportion.", "The states at the Fermi level are averaged over about 0.1 eV.", "A label such as Sr1 counts that element's sites, in the structure's order.", "The formation energy is relative to fcc Sr (ferromagnetic in r²SCAN, unlike the real metal; the moments lower that metal by about 8 meV per Sr atom), fcc Cu and fcc Ag.", "Our list of phases has no other structure of this formula, so none was compared."], "values": {"formation_energy_eV_per_atom": -0.193, "energy_above_hull_meV_per_atom": 25, "cohesive_energy_eV_per_atom": 2.7, "band_gap_eV": 0.0, "states_at_fermi_level_per_eV_per_atom": 0.49, "unenhanced_sommerfeld_coefficient_mJ_per_K2_per_mol_of_atoms": 1.16, "density_g_per_cm3": 4.85, "volume_Å3_per_atom": 30.94, "magnetic_order": "none", "dimensions_of_bonding": 3, "is_polar": false, "nearest_neighbours_Å": {"Cu–Ag": 2.68, "Sr–Cu": 3.18}, "neighbours": {"Sr1": "1 Cu at 3.27 Å, 5 Ag (2 at 3.33, 2 at 3.42 and 1 at 3.63 Å) and 7 Sr at 4.23 to 4.33 Å", "Sr2": "2 Cu at 3.18 Å, 5 Ag (4 at 3.28 to 3.47 and 1 at 4.13 Å) and 7 Sr at 3.90 to 4.33 Å", "Sr3": "3 Cu (1 at 3.20 and 2 at 3.28 Å), 5 Ag (1 at 3.30, 2 at 3.34 and 2 at 3.35 Å) and 5 Sr (1 at 3.90, 2 at 4.03 and 2 at 4.08 Å)", "Cu": "3 Ag (2 at 2.68 and 1 at 2.69 Å) and 6 Sr at 3.18 to 3.28 Å", "Ag1": "1 Cu at 2.69 Å and 8 Sr (7 at 3.32 to 3.63 and 1 at 4.13 Å)", "Ag2": "2 Cu at 2.68 Å (115° apart) and 7 Sr at 3.28 to 3.47 Å"}, "lowest_mixture_of_other_formulas": [{"formula": "SrAg", "space_group": "Pnma", "share_of_atoms": 0.667, "formation_energy_eV_per_atom": -0.289, "structure_is_from": "the Materials Project"}, {"formula": "SrCu", "space_group": "P6_3/mmc", "share_of_atoms": 0.333, "formation_energy_eV_per_atom": -0.076, "structure_is_from": "the Materials Project"}], "energy_above_that_mixture_meV_per_atom": 25}, "structure": {"cell": {"a": 12.767, "b": 4.53, "c": 12.839}, "sites": [["Sr", "4c", 0.0555, 0.25, 0.128], ["Sr", "4c", 0.216, 0.25, 0.8034], ["Sr", "4c", 0.3833, 0.25, 0.0579], ["Cu", "4c", 0.124, 0.25, 0.3736], ["Ag", "4c", 0.2978, 0.25, 0.492], ["Ag", "4c", 0.4723, 0.25, 0.8164]], "relaxed_in": "r²SCAN", "before_relaxation": {"source": "a calculated one from the Alexandria database", "space_group": "Pnma", "cell": {"a": 12.845, "b": 4.542, "c": 13.003}, "sites": [["Sr", "4c", 0.0547, 0.25, 0.1279], ["Sr", "4c", 0.2157, 0.25, 0.8033], ["Sr", "4c", 0.3819, 0.25, 0.0572], ["Cu", "4c", 0.1248, 0.25, 0.3744], ["Ag", "4c", 0.3023, 0.25, 0.4921], ["Ag", "4c", 0.4747, 0.25, 0.816]]}}, "notes_on_the_results": {"notes": ["The relaxed crystal is itself among the listed phases, one from Alexandria.", "No lower state came from starting with parallel or opposed spins. The first, coarse run had moments, which died in the relaxation."]}, "run_times": {"relaxation_and_ground_state": ["The learned potential PET-MAD, first guess at the structure, which DFT may not use (24 atoms): 15 s on 4 vCPUs (Intel Xeon).", "r²SCAN single point, 2 runs (24 atoms): 41 s (40 k-points, light settings) and 84 s (12 k-points, spin-polarised) on 4 vCPUs (Intel Xeon).", "r²SCAN single point, 13 runs: from 12 s (24 atoms, 40 k-points, spin-polarised, light settings) to 2.2 min (48 atoms, 24 k-points, spin-polarised, light settings) on 16 vCPUs, summing to 8.6 min.", "r²SCAN relaxation (24 atoms, 48 k-points, spin-polarised, 4 steps): 98 s on 16 vCPUs (Intel Xeon).", "r²SCAN single point with band energies (24 atoms, 81 k-points, bands at 81 k-points): 26 s on 16 vCPUs (AMD EPYC).", "Together these used 3.0 vCPU-hours."]}}